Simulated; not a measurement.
{"formula": "TlBa2YO5", "space_group": "Cmc2_1", "property": "orbital make-up of the electronic states", "method": {"name": "r²SCAN, with Löwdin's projections of the states", "program": "our DFT code", "known_error": "In our tests on 61 crystals, our DFT code and VASP agreed within 0.05 eV on a centre and 1 point on a share nine times in ten, but another choice of orbitals often changes a share by 10 to 60% of itself, and typically moves a centre by 0.1 eV, or by 0.3 for an early metal's d and 0.7 for a metal's p."}, "notes": ["Our DFT code projects the states on free atoms' orbitals, made orthogonal by Löwdin's method, and our own script averages over energy, so counts and shares are approximate.", "A shell's centre is the mean energy of the middle 80% of its filled states, over all its element's atoms, and its marks are the means around their 10% and 90% points. Its count includes its share of the bonds, so a formally empty shell has one too.", "What a shell has below the lowest energy that is counted, as in the 2s bands of N, O and F, is left out, so its count can be short.", "Energies are from the valence-band top, and states are counted down to −12 eV, or −17 for Tl 6s and Ba 5p. A shell may have gaps between its marks, so its centre is a mean and needn't be a level. Weight in a distant band can pull a mark far out, and the centre too.", "The shares of the highest filled and the lowest empty state are means over any states that are degenerate with them. Those within 0.3 eV can differ, since a flatter band nearby can outweigh that state.", "The rest of the states lies in shells that aren't named, such as most elements' outer s, or in no orbital, as between the atoms. Most metals' empty p shells aren't projected on, so their neighbours' counts and shares take in part of that weight.", "The empty d shell of Ba is projected on for the shares, and not for the counts.", "The d shells of Ba and Y are wide enough to take in part of the neighbours' states, so their weight in the filled states can be too high.", "These states are calculated without spin–orbit coupling, which would split Ba 5p and Tl 6p.", "The remaining notes are on the crystal's structure and ground state.", "The gap in r²SCAN is typically 20 to 30% too narrow, by our tests."], "structure": {"cell": {"a": 3.582, "b": 14.831, "c": 11.49}, "sites": [["Tl", "4a", 0, 0.0209, 0], ["Ba", "4a", 0, 0.3601, 0.1741], ["Ba", "4a", 0, 0.3893, 0.7688], ["Y", "4a", 0, 0.2824, 0.4543], ["O", "4a", 0, 0.0061, 0.6812], ["O", "4a", 0, 0.1327, 0.4639], ["O", "4a", 0, 0.189, 0.0786], ["O", "4a", 0, 0.2202, 0.8257], ["O", "4a", 0, 0.4395, 0.4065]], "relaxed_in": "r²SCAN", "starting_structure": "a calculated one from the Alexandria database"}, "values": {"filled_shells": {"Tl 6s": {"electrons_per_atom": 0.9, "centre_eV": -5.22, "lower_mark_eV": -6.1, "upper_mark_eV": -4.5}, "Tl 6p": {"electrons_per_atom": 0.8, "centre_eV": -2.56, "lower_mark_eV": -6.9, "upper_mark_eV": -1.3}, "Ba 5p": {"electrons_per_atom": 5.9, "centre_eV": -10.51, "lower_mark_eV": -11.1, "upper_mark_eV": -9.4}, "Y 4d": {"electrons_per_atom": 1.3, "centre_eV": -1.68, "lower_mark_eV": -5.0, "upper_mark_eV": -0.6}, "O 2p": {"electrons_per_atom": 5.1, "centre_eV": -1.26, "lower_mark_eV": -3.3, "upper_mark_eV": -0.3}}, "shares_within_0.3_eV_of_the_valence_band_top_percent": {"O 2p": 91, "Ba 5d": 3, "Y 4d": 1, "the rest": 5}, "shares_within_0.3_eV_of_the_conduction_band_bottom_percent": {"O 2p": 36, "Tl 6s": 29, "Ba 5d": 4, "Y 4d": 3, "Tl 6p": 2, "the rest": 27}, "shares_of_the_highest_filled_state_percent": {"O 2p": 96, "Ba 5d": 1, "the rest": 3}, "shares_of_the_lowest_empty_state_percent": {"O 2p": 31, "Tl 6s": 29, "Ba 5d": 4, "Y 4d": 3, "Tl 6p": 2, "the rest": 31}}, "ground_state": {"method": "r²SCAN", "program": "our DFT code", "energy_above_hull_meV_per_atom": 27, "magnetic_order": "none"}, "notes_on_the_results": {"notes": ["The highest energy at which Ba 5p holds most of the states is −9.96 eV, with no empty range between that and the next filled states."]}, "run_times": {"this_property": ["Our DFT code, r²SCAN single point with density of states, 2 runs (18 atoms, 147 k-points, 1,280-point k-mesh for the density of states): 1.7 to 2.5 min each on 16 vCPUs (Intel Xeon).", "Of these, the runs added for the analysis of the shells (methods run: r²SCAN) used 40 vCPU-minutes.", "Of these, the runs added for the analysis of the band edges (methods run: r²SCAN) used 27 vCPU-minutes.", "A calculation may also rest on runs that weren't added for it."]}}